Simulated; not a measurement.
{"material": "Hf0.5Zr0.5O2 with Sr on 6.25% of the cation sites and compensating vacancies on 3.12% of the O sites, as a (111) film at 0% biaxial strain", "series": ["Hf0.5Zr0.5O2 with n Sr on cation sites and n anion vacancies, in a cell of 32 formula units, as a (111) film at 0% strain: the number n changes", "Fluorite oxides with 2 Sr on cation sites and 2 anion vacancies, in a cell of 32 formula units, as a (111) film at 0% strain: the host changes", "Hf0.5Zr0.5O2 with 2 X on cation sites and 2 anion vacancies, in a cell of 32 formula units, as a (111) film at 0% strain: the element X changes", "Hf0.5Zr0.5O2 with 2 Sr on cation sites and 2 anion vacancies, in a cell of 32 formula units, as a (111) film: the strain changes"], "method": "Plane-wave PAW DFT in our DFT code, with static nuclei, in a neutral periodic cell of 32 formula units, Hf15Zr15Sr2O62. Structures were searched with the learned potential PET-MAD, which also proposed the steps, and relaxed on r²SCAN+rVV10's forces at the k-point (¼, ¼, ¼). Values in r²SCAN, PBEsol and LDA are each relaxed again in that functional, on its own lattice, and HSE06's are single points on the r²SCAN+rVV10 structures. Energies, gaps and charges are taken on four k-points that include Γ, after a search for lower electronic states, which also tries spin in the main method, and in the others if the gap is narrow. A gap is between the last filled and the first empty level there, a defect's included. The smooth cutoff is centred at 570 eV, or 510 eV in HSE06. The film is a bulk cell with no surfaces, whose plane is held at this strain from the same composition's stress-free polar phase (positive is tensile). It can stretch and shear out of that plane. The polar phase's long axis is a, its polar and spacer layers alternate along b, and its polar axis is c. Space groups are those of the pure oxides. Each phase was tested for a plateau by relaxing its atoms further, towards 0.001 eV/Å, and then its cell if they moved, and any fall of over 0.5 meV per formula unit was kept. The cations are in one fixed quasi-random arrangement. Coordinations are Hoppe's effective ones, with their weighted bond lengths. PET-MAD tried each compensating vacancy or guest anion on each site in turn, separately in each stress-free phase. With several such vacancies that reaches only a few of their arrangements, so a phase's lowest one may lie several to tens of meV per formula unit under the one that is given. The search for the tetragonal phase leans against forms in which Hf and Zr lose their eighth bond, and of two searches for a sevenfold phase, one that keeps it whole is preferred to one that half collapses. Each rival phase is clamped to the same plane, in the lowest of the orientations that fit it best. The polar phase has the film's named orientation, and is listed again in its own lowest one, which is the fair match for its rivals. Lattices are in the first one's axes. The orientations that are tried follow the pure phase's shape and symmetry, so with dopants or vacancies an untried one can lie lower. For the monoclinic phase, a second search over more orientations found a form that is 2.1 meV per formula unit lower in r²SCAN+rVV10. Each other functional tried both forms, and has its lower one, which is the second search's in LDA. For the other phases the other methods keep the main one's orientations, which needn't be their lowest, as the functionals differ in how far they favour a denser one. A phase that wasn't found may last in an orientation that fits less well. Two cells' levels are lined up by the mean electrostatic potential at their O atoms. There is no vibrational, surface or interface energy.", "known_errors": ["The checks against measurements give mean differences, for r²SCAN+rVV10 unless another method is named. Our marks were set beforehand. A value's is in brackets, and changes between compositions or stresses have to be within 50% of their size, with 80% going the right way.", "The polar phase's lattice constants, against measured ones of HfO2 with Ce, Y or Zr and of ZrO2: 0.6% off on 16 values (mark 1%). This met our marks.", "The HSE06 gap, against a film of Hf0.5Zr0.5O2: 6% too high on 1 value (mark 10%). This met our marks.", "The tetragonal phase's energy over the monoclinic's at 0 K, against the heats of that change in hot HfO2 and ZrO2: 28% too high on 2 values (mark 30%); the change is 98% off. This missed our marks.", "Whether the dopants with which one lab found a high remanent polarisation (Y, La, Sr, Ba, Nd, Sm and Er) favour polar over monoclinic HfO2, at 6.25%, more than those with a low one (Al, Ga, In, Mg, Co and Ni): 42 of 42 pairs go the right way. This met our marks. The order within either group wasn't tested.", "Which way HfO2's phases move with more Y, Sr, Ba, Mg or Ce, against experiment: 5 of 6 go the right way. This met our marks. The wrong one is Mg's.", "Other dopants weren't checked, nor the effects of vacancies or strain.", "VASP's r²SCAN+rVV10 differs by 6% on 23 energies (of 36 meV per formula unit on average).", "In undoped crystals, on 33 energies (of 47 meV per formula unit on average), the differences from the RPA are 6% for r²SCAN+rVV10, 33% for r²SCAN, 13% for PBEsol, 35% for LDA and 50% for HSE06.", "A doped cell's stress-free phases are searched twice, the second time harder. So a lower form may remain.", "Another quasi-random arrangement of the dopants changed 84 energies between phases by 24% on average, and 28 meV per formula unit at most."], "doubts": ["Some of these results are doubtful; see the notes after them."], "energy_over_the_polar_phase_meV_per_formula_unit": {"monoclinic (P2₁/c)": {"r²SCAN+rVV10": 61.1, "r²SCAN": 43.9, "PBEsol": 50.5, "LDA": 60.9, "HSE06": 29.4, "methods_agree_on_the_sign": "yes"}, "antipolar orthorhombic (Pbca)": {"r²SCAN+rVV10": -22.3, "r²SCAN": -19.1, "PBEsol": -18.5, "LDA": -20.1, "HSE06": -16.9, "methods_agree_on_the_sign": "yes"}, "tetragonal (P4₂/nmc)": {"methods_agree_on_the_sign": "yes"}, "best-oriented polar": {"r²SCAN+rVV10": 0.0, "r²SCAN": 0.0, "PBEsol": 0.0, "LDA": 0.0, "HSE06": -0.2, "methods_agree_on_the_sign": "too close to tell"}}, "lowest_of_these": {"r²SCAN+rVV10": "antipolar", "r²SCAN": "antipolar", "PBEsol": "antipolar or tetragonal (within 2 meV)", "LDA": "tetragonal", "HSE06": "tetragonal"}, "changes": {"from": "Hf0.5Zr0.5O2 with Sr on 6.25% of the cation sites and compensating vacancies on 3.12% of the O sites, stress-free", "the monoclinic (P2₁/c) phase's energy over that of the polar phase in the film's named orientation, in meV per formula unit": {"r²SCAN+rVV10": 75.6, "r²SCAN": 73.1, "PBEsol": 80.9, "LDA": 79.0, "HSE06": 69.0, "methods_agree_on_the_sign": "yes"}, "the antipolar orthorhombic (Pbca) phase's energy over that of the polar phase in the film's named orientation, in meV per formula unit": {"r²SCAN+rVV10": 0.6, "r²SCAN": 0.5, "PBEsol": 0.5, "LDA": 0.5, "HSE06": -0.3, "methods_agree_on_the_sign": "too close to tell"}, "the tetragonal (P4₂/nmc) phase's energy over that of the polar phase in the film's named orientation, in meV per formula unit": {"methods_agree_on_the_sign": "yes", "note": "In the other case the tetragonal cell has lost many of its eighth bonds."}, "the polar phase's gap, in eV": {"r²SCAN+rVV10": 0.01, "r²SCAN": -0.01, "PBEsol": -0.01, "LDA": 0.0, "HSE06": 0.0, "methods_agree_on_the_sign": "too close to tell"}, "the polar phase's last filled and first empty levels, in eV": {"HSE06": [0.0, 0.01]}}, "phases": {"polar orthorhombic (Pca2₁)": {"search": "PET-MAD relaxed 17 starts, of which 17 kept this phase, and r²SCAN+rVV10 refined 1.", "r²SCAN+rVV10": {"a_b_c_A": [5.272, 5.046, 5.113], "volume_per_cation_site_A3": 34.01, "by_element": {"Sr": {"coordination": 6.2, "bond_A": 2.453, "bader_charge_e": 1.6}, "Hf": {"coordination": 6.6, "bond_A": 2.126, "bader_charge_e": 2.72}, "Zr": {"coordination": 6.4, "bond_A": 2.138, "bader_charge_e": 2.68}, "O": {"bond_A": 2.134, "bader_charge_e": -1.36}}, "mean_anion_shifts_from_fluorite_A": {"tetragonal_along_a": 0.344, "polar_along_c": 0.277, "antipolar_along_c": 0.276}, "mean_stress_in_the_plane_GPa": 0.0, "rms_shift_from_the_pure_phase_A": 0.15}, "r²SCAN": {"a_b_c_A": [5.287, 5.06, 5.13]}, "PBEsol": {"a_b_c_A": [5.262, 5.042, 5.108]}, "LDA": {"a_b_c_A": [5.215, 5.003, 5.064]}, "gap_eV": {"r²SCAN+rVV10": 4.02, "r²SCAN": 4.06, "PBEsol": 3.55, "LDA": 3.52, "HSE06": 5.12}, "lowest_sites_found": [{"what": "anion vacancy", "bonded_sites": ["Hf", "Sr", "Zr"], "nearest_dopant_A": 2.0, "nearest_vacancy_A": 7.0}, {"what": "anion vacancy", "bonded_sites": ["Hf", "Sr", "Zr"], "nearest_dopant_A": 2.0, "nearest_vacancy_A": 7.0}]}, "monoclinic (P2₁/c)": {"search": "PET-MAD relaxed 30 starts, of which 24 kept this phase, and r²SCAN+rVV10 refined 8.", "r²SCAN+rVV10": {"a_b_c_A": [5.097, 5.29, 4.936], "angles_deg": [89.2, 94.1, 89.3], "volume_per_cation_site_A3": 33.18, "by_element": {"Sr": {"coordination": 5.6, "bond_A": 2.429, "bader_charge_e": 1.59}, "Hf": {"coordination": 6.5, "bond_A": 2.109, "bader_charge_e": 2.71}, "Zr": {"coordination": 6.4, "bond_A": 2.122, "bader_charge_e": 2.66}, "O": {"coordination": 3.2, "bond_A": 2.116, "bader_charge_e": -1.35}}, "mean_stress_in_the_plane_GPa": -7.5}, "r²SCAN": {"a_b_c_A": [5.123, 5.195, 5.441], "angles_deg": [85.2, 88.4, 90.4]}, "PBEsol": {"a_b_c_A": [5.107, 5.176, 5.414], "angles_deg": [85.3, 88.4, 90.3]}, "LDA": {"a_b_c_A": [5.039, 5.247, 4.888], "angles_deg": [89.1, 94.2, 89.3]}, "gap_eV": {"r²SCAN+rVV10": 4.14, "r²SCAN": 4.18, "PBEsol": 3.67, "LDA": 3.6, "HSE06": 5.2}, "last_filled_and_first_empty_levels'_shifts_from_the_polar_phase_eV": {"HSE06": [-0.03, 0.04]}, "lowest_sites_found": [{"what": "anion vacancy", "bonded_sites": ["Hf", "Sr", "Zr"], "nearest_dopant_A": 2.0, "nearest_vacancy_A": 7.2}, {"what": "anion vacancy", "bonded_sites": ["Hf", "Sr", "Zr"], "nearest_dopant_A": 2.1, "nearest_vacancy_A": 7.2}]}, "antipolar orthorhombic (Pbca)": {"search": "PET-MAD relaxed 21 starts, of which 21 kept this phase, and r²SCAN+rVV10 refined 3.", "r²SCAN+rVV10": {"a_b_c_A": [5.272, 5.024, 5.117], "angles_deg": [90.2, 90.0, 90.3], "volume_per_cation_site_A3": 33.88, "by_element": {"Sr": {"coordination": 6.0, "bond_A": 2.465, "bader_charge_e": 1.6}, "Hf": {"coordination": 6.6, "bond_A": 2.126, "bader_charge_e": 2.72}, "Zr": {"coordination": 6.5, "bond_A": 2.144, "bader_charge_e": 2.68}, "O": {"bond_A": 2.136, "bader_charge_e": -1.36}}, "mean_stress_in_the_plane_GPa": 0.9}, "r²SCAN": {"a_b_c_A": [5.285, 5.039, 5.133], "angles_deg": [90.2, 90.0, 90.3]}, "PBEsol": {"a_b_c_A": [5.265, 5.019, 5.111], "angles_deg": [90.2, 90.0, 90.2]}, "LDA": {"a_b_c_A": [5.222, 4.979, 5.066], "angles_deg": [90.2, 89.9, 90.2]}, "gap_eV": {"r²SCAN+rVV10": 4.35, "r²SCAN": 4.38, "PBEsol": 3.83, "LDA": 3.81, "HSE06": 5.47}, "last_filled_and_first_empty_levels'_shifts_from_the_polar_phase_eV": {"HSE06": [-0.11, 0.23]}, "lowest_sites_found": [{"what": "anion vacancy", "bonded_sites": ["Hf", "Sr", "Zr"], "nearest_dopant_A": 2.0, "nearest_vacancy_A": 6.6}, {"what": "anion vacancy", "bonded_sites": ["Hf", "Hf", "Sr"], "nearest_dopant_A": 2.0, "nearest_vacancy_A": 6.6}]}, "tetragonal (P4₂/nmc)": {"search": "PET-MAD relaxed 19 starts, of which 19 kept this phase, and r²SCAN+rVV10 refined 3.", "r²SCAN+rVV10": {"a_b_c_A": [5.14, 5.153, 5.126], "angles_deg": [88.7, 91.4, 90.3], "volume_per_cation_site_A3": 33.93, "by_element": {"Sr": {"coordination": 7.3, "bond_A": 2.495, "bader_charge_e": 1.6}, "Hf": {"coordination": 6.7, "bond_A": 2.134, "bader_charge_e": 2.73}, "Zr": {"coordination": 6.7, "bond_A": 2.155, "bader_charge_e": 2.69}, "O": {"coordination": 3.4, "bond_A": 2.151, "bader_charge_e": -1.36}}, "mean_stress_in_the_plane_GPa": 1.3, "rms_shift_from_the_pure_phase_A": 0.39, "share_of_Hf_and_Zr_with_eight_bonds_of_those_that_vacancies_allow": 0.44}, "r²SCAN": {"a_b_c_A": [5.154, 5.171, 5.138], "angles_deg": [88.6, 91.4, 90.3]}, "PBEsol": {"a_b_c_A": [5.132, 5.146, 5.12], "angles_deg": [88.7, 91.4, 90.3]}, "LDA": {"a_b_c_A": [5.087, 5.098, 5.079], "angles_deg": [88.7, 91.3, 90.4]}, "gap_eV": {"r²SCAN+rVV10": 4.45, "r²SCAN": 4.45, "PBEsol": 3.93, "LDA": 3.95, "HSE06": 5.6}, "last_filled_and_first_empty_levels'_shifts_from_the_polar_phase_eV": {"HSE06": [-0.1, 0.37]}, "lowest_sites_found": [{"what": "anion vacancy", "bonded_sites": ["Hf", "Hf", "Sr", "Zr"], "nearest_dopant_A": 2.1}, {"what": "anion vacancy", "bonded_sites": ["Hf", "Sr", "Zr", "Zr"], "nearest_dopant_A": 2.1}]}, "best-oriented polar": {"search": "PET-MAD relaxed 21 starts, of which 21 kept this phase, and r²SCAN+rVV10 refined 3.", "r²SCAN+rVV10": {"a_b_c_A": [5.272, 5.047, 5.114], "volume_per_cation_site_A3": 34.01, "by_element": {"Sr": {"coordination": 6.2, "bond_A": 2.452, "bader_charge_e": 1.6}, "Hf": {"coordination": 6.6, "bond_A": 2.126, "bader_charge_e": 2.72}, "Zr": {"coordination": 6.4, "bond_A": 2.138, "bader_charge_e": 2.68}, "O": {"bond_A": 2.134, "bader_charge_e": -1.36}}, "mean_stress_in_the_plane_GPa": 0.0}, "r²SCAN": {"a_b_c_A": [5.287, 5.06, 5.13]}, "PBEsol": {"a_b_c_A": [5.262, 5.042, 5.108]}, "LDA": {"a_b_c_A": [5.215, 5.003, 5.064]}, "gap_eV": {"r²SCAN+rVV10": 4.01, "r²SCAN": 4.06, "PBEsol": 3.55, "LDA": 3.52, "HSE06": 5.12}, "last_filled_and_first_empty_levels'_shifts_from_the_polar_phase_eV": {"HSE06": [0.0, 0.0]}}, "non-polar orthorhombic (Pbcn)": {"not_found": "It wasn't found without stress, so it wasn't tried as a film."}}, "r²SCAN+rVV10_structure_of_the_polar_phase": {"cell_A": [[10.544, 0.001, 0.001], [-0.005, 10.092, 0.001], [-0.005, 0.001, 10.227]], "fractional_positions": {"Sr": "0.0002 0.9874 0.0018; 0.2499 0.4896 0.2472", "Hf": "0.0181 0.0122 0.4973; 0.9805 0.2446 0.7507; 0.0197 0.5080 0.4986; 0.9895 0.7399 0.2564; 0.2655 0.2399 0.5058; 0.2690 0.7429 0.4969; 0.5006 0.2362 0.2614; 0.4848 0.2430 0.7517; 0.5086 0.5094 0.9967; 0.5141 0.5139 0.4978; 0.4830 0.7453 0.2506; 0.7354 0.0130 0.7485; 0.7640 0.2460 0.0000; 0.7692 0.2429 0.5014; 0.7471 0.7371 0.0118", "Zr": "0.9827 0.2458 0.2487; 0.0129 0.5179 0.0033; 0.9900 0.7336 0.7313; 0.2334 0.0160 0.2550; 0.2330 0.0064 0.7453; 0.2557 0.2333 0.9810; 0.2338 0.5085 0.7497; 0.2673 0.7450 0.9991; 0.5145 0.0131 0.0036; 0.5182 0.0088 0.5023; 0.4841 0.7430 0.7488; 0.7433 0.0111 0.2461; 0.7345 0.5109 0.2563; 0.7321 0.5092 0.7524; 0.7655 0.7460 0.5026", "O": "0.1439 0.1609 0.1319; 0.1184 0.1537 0.3781; 0.1304 0.1457 0.6233; 0.1200 0.1555 0.8653; 0.0482 0.4138 0.1749; 0.1774 0.4059 0.4577; 0.0617 0.4170 0.6902; 0.1874 0.4188 0.9466; 0.1188 0.6715 0.1152; 0.1176 0.6494 0.3795; 0.1355 0.6461 0.6211; 0.1134 0.6468 0.8682; 0.0701 0.9178 0.2218; 0.1912 0.9208 0.4477; 0.0613 0.9129 0.6857; 0.1935 0.9052 0.9173; 0.3870 0.1394 0.1250; 0.3728 0.1123 0.3750; 0.3869 0.1093 0.6249; 0.3680 0.1019 0.8721; 0.4218 0.3507 0.4168; 0.3149 0.3364 0.6868; 0.4273 0.3432 0.9266; 0.3920 0.6240 0.1161; 0.3788 0.6195 0.3802; 0.3817 0.6041 0.6247; 0.3649 0.6089 0.8723; 0.3262 0.8588 0.1722; 0.4334 0.8504 0.4242; 0.3206 0.8404 0.6752; 0.4447 0.8447 0.9260; 0.6353 0.1450 0.1279; 0.6246 0.1435 0.3788; 0.6349 0.1495 0.6277; 0.6122 0.1447 0.8786; 0.5350 0.4095 0.1762; 0.6730 0.4052 0.4269; 0.5651 0.4122 0.6802; 0.6789 0.4147 0.9309; 0.6295 0.6388 0.1311; 0.6182 0.6488 0.3778; 0.6334 0.6441 0.6273; 0.6129 0.6455 0.8785; 0.5790 0.9059 0.1734; 0.6867 0.9104 0.4257; 0.5712 0.9104 0.6774; 0.7032 0.9134 0.9292; 0.8759 0.1230 0.1296; 0.8699 0.1058 0.3778; 0.8842 0.1083 0.6229; 0.8560 0.1234 0.8665; 0.8012 0.3458 0.1794; 0.9262 0.3466 0.4274; 0.8139 0.3449 0.6752; 0.9240 0.3569 0.9223; 0.8740 0.6088 0.1265; 0.8662 0.6092 0.3756; 0.8824 0.6018 0.6244; 0.8678 0.6483 0.8798; 0.8343 0.8513 0.1596; 0.9348 0.8391 0.4400; 0.8200 0.8438 0.6845"}}, "notes_on_the_results": {"doubts": ["The cell that is listed as the monoclinic phase is strongly distorted, and lies 26% of the way to the polar phase.", "The cell that is listed as tetragonal is so only on average. It has distorted with the cell's own period, and only 44% of the Hf and Zr that could have eight bonds keep them. An undistorted tetragonal phase would lie higher."]}, "run_times": ["one phase's search with PET-MAD, and its r²SCAN+rVV10 relaxations in our DFT code, 4 runs (94 atoms): 1,216 to 1,786 s each on 4 vCPUs (AMD EPYC).", "one phase's search with PET-MAD, and its r²SCAN+rVV10 relaxations in our DFT code, 6 runs (94 atoms): 1,747 to 6,444 s each on 8 vCPUs (AMD EPYC, Intel Xeon).", "tighter r²SCAN+rVV10 relaxations of the phases in our DFT code, 7 runs (94 atoms): 59 to 80 s each on 8 vCPUs (AMD EPYC, AMD EPYC 9755, Intel Xeon).", "one phase's r²SCAN+rVV10 relaxations in our DFT code as a clamped film, with starts and steps from PET-MAD, 6 runs (94 atoms): 225 to 939 s each on 8 vCPUs (AMD EPYC, AMD EPYC 9755, Intel Xeon).", "r²SCAN+rVV10 single points in our DFT code, with a search for lower electronic states and Bader charges (94 atoms): 1,687 s on 8 vCPUs (Intel Xeon).", "the phases, bands and saddle relaxed again in r²SCAN, in our DFT code, with steps from PET-MAD, 2 runs (94 atoms): 137 to 1,551 s each on 8 vCPUs (AMD EPYC 9755).", "tighter r²SCAN relaxations of the phases in our DFT code, 2 runs (94 atoms): 81 to 431 s each on 8 vCPUs (AMD EPYC 9755).", "r²SCAN single points in our DFT code, with a search for lower electronic states (94 atoms): 982 s on 8 vCPUs (AMD EPYC 9755).", "the phases, bands and saddle relaxed again in PBEsol, in our DFT code, with steps from PET-MAD, 2 runs (94 atoms): 148 to 1,310 s each on 8 vCPUs (AMD EPYC 9755).", "tighter PBEsol relaxations of the phases in our DFT code, 2 runs (94 atoms): 45 to 302 s each on 8 vCPUs (AMD EPYC 9755).", "PBEsol single points in our DFT code, with a search for lower electronic states (94 atoms): 185 s on 8 vCPUs (AMD EPYC 9755).", "the phases, bands and saddle relaxed again in LDA, in our DFT code, with steps from PET-MAD, 2 runs (94 atoms): 162 to 920 s each on 8 vCPUs (AMD EPYC 9755).", "tighter LDA relaxations of the phases in our DFT code, 2 runs (94 atoms): 60 to 258 s each on 8 vCPUs (AMD EPYC 9755).", "LDA single points in our DFT code, with a search for lower electronic states (94 atoms): 189 s on 8 vCPUs (AMD EPYC 9755).", "HSE06 single points in our DFT code, with a search for lower electronic states, 3 runs (94 atoms): 14 to 78 s each on one H100."]}